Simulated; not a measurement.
{"formula": "Na2BeGeSe4", "space_group": "I-4", "property": "relaxed structure and formation energy", "method": {"name": "r²SCAN", "program": "dft", "known_error": "On compounds other than oxides and halides in our tests, it missed measured formation enthalpies by 0.06 eV per atom and volumes by 1.6% on average. Its competing phases and elements may have used any of our builds. Put on one zero, their energies agreed within 0.13 meV per atom in nine of ten, but about one magnetic run in fifty ended in another state."}, "notes": ["A learned potential took the relaxation's first steps, and DFT finished it. No distortion of lower symmetry was looked for, except any that an order of spins or orbitals brings, so the crystal may be unstable against one.", "The hull is built from a list of measured and predicted phases of these elements, in the same method. Most of those were relaxed by a learned potential and then loosely by DFT, which in a few left the potential's cell as it was.", "A label such as Na1 counts that element's sites, in the structure's order.", "The formation energy is relative to bcc Na, hcp Be, diamond Ge and trigonal Se.", "Our list of phases has no other structure of this formula, so none was compared.", "The gap in r²SCAN is typically 20 to 30% too narrow, by our tests."], "values": {"formation_energy_eV_per_atom": -0.895, "energy_above_hull_meV_per_atom": 17, "cohesive_energy_eV_per_atom": 3.39, "band_gap_eV": 2.39, "gap_is_direct": false, "least_direct_gap_eV": 2.55, "density_g_per_cm3": 3.81, "volume_Å3_per_atom": 24.19, "magnetic_order": "none", "dimensions_of_bonding": 3, "is_polar": false, "nearest_neighbours_Å": {"Be–Se": 2.24, "Ge–Se": 2.37, "Na–Se": 2.88}, "neighbours": {"Na1": "4 Se at 2.88 Å [NaSe₄, with angles of 97 and 139°]", "Na2": "4 Se at 2.94 Å [NaSe₄, with angles of 100 and 130°]", "Be": "4 Se at 2.24 Å [BeSe₄ tetrahedron, angles 102 to 126°]", "Ge": "4 Se at 2.37 Å [GeSe₄ tetrahedron, angles 106 to 117°]", "Se": "1 Be at 2.24 Å, 1 Ge at 2.37 Å and 2 Na at 2.88 and 2.94 Å"}, "shortest_distances_of_other_pairs_Å": {"Na–Na": 3.98, "Na–Be": 3.98, "Na–Ge": 3.98, "Be–Ge": 3.98}, "lowest_mixture_of_other_formulas": [{"formula": "Na2GeSe3", "space_group": "P2_1/c", "share_of_atoms": 0.75, "formation_energy_eV_per_atom": -0.903, "structure_is_from": "the Materials Project"}, {"formula": "BeSe", "space_group": "F-43m", "share_of_atoms": 0.25, "formation_energy_eV_per_atom": -0.939, "structure_is_from": "the Materials Project"}], "energy_above_that_mixture_meV_per_atom": 17}, "structure": {"cell": {"a": 6.562, "c": 8.987}, "sites": [["Na", "2a", 0, 0, 0], ["Na", "2c", 0, 0.5, 0.25], ["Be", "2b", 0, 0, 0.5], ["Ge", "2d", 0, 0.5, 0.75], ["Se", "8g", 0.1767, 0.2471, 0.6128]], "relaxed_in": "r²SCAN", "before_relaxation": {"source": "a calculated one from the Alexandria database", "space_group": "I-4", "cell": {"a": 6.603, "c": 9.122}, "sites": [["Na", "2a", 0, 0, 0], ["Na", "2c", 0, 0.5, 0.25], ["Be", "2b", 0, 0, 0.5], ["Ge", "2d", 0, 0.5, 0.75], ["Se", "8g", 0.1766, 0.245, 0.6122]]}}, "notes_on_the_results": {"notes": ["Through its 4 Se, each Na shares corners with 4 Na (Na–Se–Na 86°), 4 Be and 4 Ge. Through its 4 Se, Be shares corners with 8 Na and 4 Ge. Through its 4 Se, Ge shares corners with 8 Na and 4 Be.", "No moments survive from a start with parallel spins.", "The band gap is indirect, from Γ to the zone-boundary point k = (0, 0, 1). The least direct gap lies at Γ. Here k is in the reciprocal axes of the conventional cell."]}, "run_times": {"relaxation_and_ground_state": ["The learned potential PET-MAD, first guess at the structure, which DFT may not use (8 atoms): 11 s on 4 vCPUs (Intel Xeon).", "r²SCAN single point, 2 runs (8 atoms): 14 s (192 k-points) and 24 s (4×4×4 k-mesh, spin-polarised) on 4 vCPUs (Intel Xeon).", "r²SCAN relaxation (8 atoms, 4×4×4 k-mesh, 3 steps): 5 s on 4 vCPUs (AMD EPYC).", "r²SCAN single point with band energies, 2 runs (8 atoms, 4×4×4 k-mesh): 9 s (bands at 75 k-points) and 13 s (bands at 16 k-points) on 4 vCPUs.", "Together these used 5.1 vCPU-minutes."]}}